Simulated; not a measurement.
{"material": "P6₄22 TaSi₂(10-10) on P2₁/m Ta₂Se₃(10-1)", "family": "joints between two conductors", "design": {"substrate": "Ta2Se3", "film": "TaSi2", "fit": 1}, "method": "One abrupt interface between two stoichiometric slabs in vacuum, at 0 K, with the film strained to the substrate. Indices are on the axes of each space group's standard setting. Each crystal was relaxed beforehand in r²SCAN+rVV10 in VASP. The learned potential PET-MAD ranked its faces and endings, and with D3 chose the arrangement, and but for magnetic metals and some other magnets set the film's thinning and inner displacements and each slab's far face, which DFT holds as they are. r²SCAN+rVV10 in our DFT code (PAW, 480 eV, dipole correction) relaxed up to 6 Å on each side of the interface, and the same atoms of each slab alone, for up to three pairs of endings. The values are those of the pair with the highest work of separation less the cost of its two cuts, which is the potential's less what the bare slabs gain in DFT.", "check_against_measurements": {"summary": "The works were compared with published values for 30 pairs. The 6 pairs of solid elements, whose values rest on estimated surface energies, were 0.27 J/m² off (root mean square), but the 24 of a metal on a carbide, nitride or boride, mostly measured as liquid drops and then raised by 28% (the median by which the solid metals' calculated surface energies exceed their liquids' measured surface tensions), were 1.3 J/m² too high on average, and their differences hardly beat predicting none (1.15 against 1.26 J/m²). The work functions of 41 faces, nearly all of elements, were 0.31 eV off, and 0.11 eV too low on average. Works between other compounds, and the distance, are unchecked. About a fifth of the library was added after this comparison: most of its magnets, ordered alloys and semimetals, every crystal of over 24 atoms, and those with Pr, Nd or a noble gas.", "properties": {"work of separation": {"bar": "missed, with an error in a change of 1.18 J/m², against a bar of 0.45 and 1.44 for predicting no change", "least_change_taken_as_resolved": "1.45 J/m²"}, "contact potential": {"bar": "missed, with an error in a change of 0.41 eV, against a bar of 0.30 and 0.82 for predicting no change", "least_change_taken_as_resolved": "0.45 eV"}}}, "warnings": ["Nothing tests how far the two crystals would react in time, or whether this interface could be grown. Other faces, endings or oxygen contents can give very different values."], "substrate": {"formula": "Ta2Se3", "space_group": "P2_1/m", "lattice_lengths_A": [6.552, 3.415, 9.216], "face": "(10-1)", "cells_in_the_ending": 1, "outer_planes_before_relaxing": "Se₂, Se at 0.5 Å, Ta at 0.8 Å, Ta₂ at 1.8 Å", "on_the_relaxed_bare_face": "each element's outermost atom lies at a depth of 0.0 Å for Se and 1.0 Å for Ta", "bare_work_function_eV": 4.6}, "film": {"formula": "TaSi2", "space_group": "P6_422", "lattice_lengths_A": [4.767, 4.767, 6.553], "face": "(10-10)", "cells_in_the_ending": 1, "outer_planes_before_relaxing": "Ta, Si₂ at 0.7 Å, Si at 1.3 Å, Ta₂ at 2.1 Å", "on_the_relaxed_bare_face": "each element's outermost atom lies at a depth of 0.0 Å for Ta and 0.3 Å for Si", "note": "The lattice lengths are the unstrained crystal's, and the bare levels the strained film's.", "bare_work_function_eV": 3.93}, "fit": "2 cells of TaSi₂(10-10) on 2 of Ta₂Se₃(10-1), with [0001] along [010], in 67.7 Å² and 94 atoms; the film is strained by +4.2% and +4.0% in the plane and −1.3% along its normal", "values": {"work_of_separation_J_per_m2": 1.49, "shortest_distance_across_A": 2.48, "contact_potential_eV": -0.66}, "standard_errors": {}, "definitions": {"work_of_separation_J_per_m2": "The energy to part the interface into two relaxed slabs, with the film still strained.", "shortest_distance_across_A": "The shortest distance between an atom of the substrate and one of the film.", "contact_potential_eV": "The film's work function less the substrate's, on the bare faces that join."}, "search": ["the learned potential PET-MAD, with D3's dispersion, relaxed 32 placings of 2 pairs of endings, and has a work of separation of 1.72 J/m² for this one", "Ta₂Se₃ ends, before relaxing and in one cell of its face, in Se₂, Se at 0.5 Å, Ta at 0.8 Å, Ta₂ at 1.8 Å", "TaSi₂ ends, before relaxing and in one cell of its face, in Ta, Si₂ at 0.7 Å, Si at 1.3 Å, Ta₂ at 2.1 Å", "TaSi₂ is chiral, and the search may have laid it in either hand"], "other_endings": ["in the same DFT with TaSi₂ ending in Si₂, Si at 0.7 Å, Ta₂ at 1.4 Å, Si at 2.2 Å, which ranks 0.65 J/m² behind: contact potential −0.19 eV and work of separation 0.84 J/m², with a bare work function of 4.40 eV for TaSi₂ and Si–Se nearest across (its joined cell's furthest atom, of Si, moved 0.44 Å)"], "bonding": "shortest distance across 2.48 Å (Ta–Se, the film's atom first); contacts within 1.17 times their covalent radii and 0.7 Å of both atoms' shortest: Ta–Se 5.9 per nm² at 2.48–2.90 Å, Si–Se 3.0 per nm² at 2.54–2.64 Å, Si–Ta 1.5 per nm² at 2.92 Å", "structure": {"cell_A": [[6.83, 0.0, 0.0], [0.0, 9.912, 0.0], [0.0, 0.0, 35.84]], "symbols": "Se Se Se Ta Ta Ta Ta Se Se Se Se Se Se Ta Ta Ta Ta Se Se Se Se Se Se Ta Ta Ta Ta Se Se Se Se Se Se Ta Ta Ta Ta Se Se Se Si Si Si Ta Ta Si Si Si Ta Si Si Si Ta Ta Si Si Si Ta Si Si Si Ta Ta Si Si Si Ta Si Si Si Ta Ta Si Si Si Ta Si Si Si Ta Ta Si Si Si Ta Si Si Si Ta Ta Si Si Si Ta", "substrate_atoms": 40, "positions_from_the_learned_potential_A": [[0.86, 9.64, 6.94], [2.57, 6.41, 6.8], [0.86, 3.42, 7.23], [2.57, 1.59, 7.75], [2.56, 8.29, 8.52], [0.86, 5.81, 8.63], [0.86, 2.62, 9.77], [2.57, 0.7, 10.1], [0.86, 7.7, 10.3], [2.57, 4.6, 10.4], [0.84, 2.52, 12.7], [2.52, 9.33, 12.71], [0.87, 6.3, 13.2], [2.57, 4.43, 13.54], [2.39, 1.28, 14.47], [0.97, 8.67, 14.56], [0.85, 5.45, 15.69], [2.53, 3.53, 16.0], [0.89, 0.52, 16.39], [2.58, 7.44, 16.27], [4.27, 9.64, 6.94], [5.98, 6.41, 6.8], [4.27, 3.42, 7.23], [5.98, 1.59, 7.75], [5.98, 8.29, 8.52], [4.27, 5.81, 8.63], [4.27, 2.62, 9.77], [5.98, 0.7, 10.1], [4.27, 7.7, 10.3], [5.98, 4.6, 10.4], [4.27, 2.48, 12.78], [5.96, 9.26, 12.86], [4.25, 6.3, 13.14], [5.97, 4.43, 13.55], [6.13, 1.27, 14.47], [4.09, 8.66, 14.52], [4.21, 5.44, 15.59], [5.94, 3.59, 16.07], [4.22, 0.61, 16.16], [5.94, 7.52, 16.02], [1.0, 5.05, 29.03], [3.64, 2.87, 29.04], [5.73, 6.44, 28.71], [1.14, 2.68, 28.03], [3.5, 5.25, 28.02], [5.73, 3.95, 27.39], [3.4, 2.79, 26.58], [1.24, 5.14, 26.57], [5.73, 1.48, 25.99], [1.16, 2.79, 25.35], [3.48, 5.13, 25.34], [5.73, 3.96, 24.75], [1.16, 5.2, 23.99], [3.48, 2.72, 23.99], [5.74, 1.49, 23.27], [3.45, 5.28, 22.6], [1.18, 2.66, 22.61], [5.74, 3.96, 22.0], [1.2, 5.24, 21.31], [3.45, 2.66, 21.34], [5.71, 6.43, 20.83], [1.18, 2.71, 19.95], [3.49, 5.22, 19.92], [5.78, 3.95, 19.24], [3.53, 2.73, 18.74], [1.18, 5.21, 18.53], [5.72, 1.54, 18.02], [1.0, 0.09, 29.03], [3.64, 7.83, 29.04], [5.73, 1.48, 28.71], [1.14, 7.63, 28.03], [3.5, 0.29, 28.02], [5.73, 8.91, 27.39], [3.4, 7.74, 26.58], [1.24, 0.19, 26.57], [5.73, 6.44, 25.99], [1.16, 7.75, 25.35], [3.48, 0.18, 25.34], [5.73, 8.92, 24.75], [1.16, 0.25, 23.99], [3.48, 7.68, 23.99], [5.73, 6.45, 23.3], [3.47, 0.32, 22.6], [1.17, 7.59, 22.61], [5.73, 8.93, 21.97], [1.21, 0.32, 21.38], [3.42, 7.65, 21.34], [5.73, 1.5, 20.73], [1.08, 7.65, 19.95], [3.49, 0.26, 19.94], [5.7, 8.94, 19.12], [3.45, 7.62, 18.71], [1.07, 0.27, 18.87], [5.79, 6.41, 18.22]], "relaxed_positions_A": [[0.86, 9.64, 6.94], [2.57, 6.41, 6.8], [0.86, 3.42, 7.23], [2.57, 1.59, 7.75], [2.56, 8.29, 8.52], [0.86, 5.81, 8.63], [0.86, 2.62, 9.77], [2.57, 0.7, 10.1], [0.86, 7.7, 10.3], [2.57, 4.6, 10.4], [0.84, 2.53, 12.69], [2.51, 9.34, 12.74], [0.86, 6.29, 13.22], [2.55, 4.4, 13.55], [2.33, 1.27, 14.49], [0.96, 8.64, 14.6], [0.83, 5.45, 15.7], [2.5, 3.52, 16.03], [0.87, 0.48, 16.43], [2.56, 7.4, 16.29], [4.27, 9.64, 6.94], [5.98, 6.41, 6.8], [4.27, 3.42, 7.23], [5.98, 1.59, 7.75], [5.98, 8.29, 8.52], [4.27, 5.81, 8.63], [4.27, 2.62, 9.77], [5.98, 0.7, 10.1], [4.27, 7.7, 10.3], [5.98, 4.6, 10.4], [4.27, 2.47, 12.79], [5.95, 9.27, 12.89], [4.24, 6.27, 13.15], [5.97, 4.42, 13.57], [6.18, 1.3, 14.49], [4.05, 8.6, 14.55], [4.17, 5.41, 15.59], [5.93, 3.59, 16.1], [4.23, 0.6, 16.16], [5.9, 7.46, 16.05], [1.03, 5.02, 29.13], [3.67, 2.84, 29.13], [5.76, 6.41, 28.81], [1.17, 2.65, 28.12], [3.52, 5.22, 28.12], [5.76, 3.92, 27.48], [3.43, 2.76, 26.67], [1.26, 5.11, 26.67], [5.76, 1.45, 26.09], [1.18, 2.76, 25.44], [3.51, 5.1, 25.44], [5.76, 3.93, 24.84], [1.18, 5.17, 24.09], [3.5, 2.69, 24.09], [5.76, 1.46, 23.38], [3.47, 5.23, 22.67], [1.22, 2.64, 22.68], [5.76, 3.93, 22.06], [1.19, 5.22, 21.36], [3.51, 2.62, 21.39], [5.75, 6.42, 20.89], [1.2, 2.69, 20.02], [3.52, 5.18, 19.98], [5.79, 3.91, 19.28], [3.54, 2.64, 18.79], [1.2, 5.26, 18.59], [5.73, 1.5, 18.1], [1.03, 0.06, 29.13], [3.67, 7.8, 29.13], [5.76, 1.45, 28.81], [1.17, 7.6, 28.12], [3.52, 0.26, 28.12], [5.76, 8.88, 27.48], [3.43, 7.71, 26.67], [1.26, 0.16, 26.67], [5.76, 6.41, 26.09], [1.18, 7.72, 25.44], [3.51, 0.15, 25.44], [5.76, 8.89, 24.84], [1.18, 0.22, 24.09], [3.5, 7.65, 24.09], [5.75, 6.41, 23.39], [3.48, 0.28, 22.68], [1.2, 7.58, 22.68], [5.75, 8.9, 22.04], [1.2, 0.3, 21.45], [3.49, 7.58, 21.4], [5.73, 1.47, 20.82], [1.15, 7.65, 20.01], [3.51, 0.19, 20.02], [5.73, 8.9, 19.18], [3.5, 7.54, 18.76], [1.06, 0.28, 18.95], [5.81, 6.38, 18.28]], "largest_force_eV_per_A": 0.075}, "run_times": ["structure search with the learned potential PET-MAD and D3 (94 atoms): 190 s on 16 vCPUs (AMD EPYC).", "r²SCAN+rVV10 relaxation of a slab in our DFT code, 5 runs (40 to 94 atoms): 49 to 183 s each on 16 vCPUs (AMD EPYC).", "r²SCAN+rVV10 single point of a slab in our DFT code, 5 runs (40 to 94 atoms): 46 to 311 s each on 16 vCPUs (AMD EPYC)."]}